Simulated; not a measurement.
{"formula": "MgNi4O8", "space_group": "R-3m", "property": "surface energy and band edges", "of": {"face": "(0 0 0 1)", "terminations": ["half a plane of O, with MgNi3 at 0.98 Å beneath it as cut", "half a plane of O, with Ni at 1.41 Å beneath it as cut"]}, "method": {"name": "r²SCAN+U (U = 2.4 eV on Ni) on a slab", "program": "dft"}, "notes": ["The cut leaves half of one plane on each side, and a face that ends in a whole plane can have very different values.", "The cut breaks 18.0 Ni–O (1.87 to 2.06 Å) and 7.2 Mg–O (2.03 Å) bonds per nm², for the two new faces together.", "The slab's two sides differ, so its energy and stress are their means, and any pair of numbers is in the order of the terminations.", "With a U, the d or f electrons at a face may have several states, and no other was sought.", "The slab is bare and stoichiometric. A learned potential (PET-OMat) chose its cut.", "The remaining notes are on the crystal's structure and ground state.", "In our tests on oxides of divalent Mn or Ni, the gap in r²SCAN with a U was mostly too narrow, by up to 1.8 eV.", "r²SCAN+U can choose the wrong magnetic order, or give one to a crystal that really has none."], "caution": "Some of these results are doubtful; see the notes after them.", "structure": {"cell": {"a": 5.657, "c": 14.46}, "sites": [["Mg", "3a", 0, 0, 0], ["Ni", "3b", 0, 0, 0.5], ["Ni", "9e", 0.5, 0, 0], ["O", "6c", 0, 0, 0.2679], ["O", "18h", 0.1535, 0.8465, 0.5972]], "relaxed_in": "r²SCAN+U (U = 2.4 eV on Ni)", "starting_structure": "a calculated one from the Materials Project", "slab": {"atoms": 78, "thickness_A": 28.9, "surface_cell": {"a": 5.66, "b": 5.66, "gamma": 120.0}}}, "values": {"mean_surface_energy_J_per_m2": null, "ionisation_energy_eV": null, "electron_affinity_eV": null}, "ground_state": {"method": "r²SCAN+U", "program": "dft", "energy_above_hull_meV_per_atom": 57, "magnetic_order": "antiferromagnetic"}, "notes_on_the_results": {"notes": ["As cut, the slab has an electric field inside, from a polar cut or from charge that passes between its sides, and it wasn't relaxed. Another termination of this face needn't have one. Such a field tilts a slab's levels, and makes its energy depend on its thickness. So its figures are unreliable, and none is given as a value."], "on_the_method": {"known_error": "None applies, since it gives no value."}}, "run_times": {"this_property": ["The learned potential PET-OMat, first guess at the structure, which DFT may not use (26 atoms): 8 s on 4 vCPUs (AMD EPYC).", "The learned potential PET-OMat, screening and relaxations of candidate slabs, 7 runs: from 9 s (at most 96 atoms) to 7.4 min (at most 200 atoms, 8 faces) on 16 vCPUs, summing to 17 min.", "r²SCAN+U single point, 17 runs (spin-polarised): from 20 s (26 atoms, 120 k-points) to 39 min (130 atoms, 50 k-points, cell with vacuum) on 16 vCPUs, summing to 2.5 h.", "r²SCAN+U single point, 2 runs (26 atoms, 48 k-points, spin-polarised): 81 to 92 s each on 4 vCPUs (Intel Xeon).", "r²SCAN+U relaxation in a fixed cell, 7 runs (spin-polarised, cell with vacuum): from 3.1 min (130 atoms, 3 k-points, 7 steps) to 22 min (208 atoms, 14 k-points, 6 steps) on 16 vCPUs, summing to 79 min.", "r²SCAN+U single point with band energies, 3 runs (spin-polarised, cell with vacuum): from 9.9 min (130 atoms, 15 k-points, bands at 18 k-points) to 34 min (208 atoms, 30 k-points, bands at 13 k-points) on 16 vCPUs (Intel Xeon), summing to 66 min.", "r²SCAN+U single point with band energies (26 atoms, 32 k-points, bands at 1 k-point, spin-polarised): 45 s on 4 vCPUs (Intel Xeon).", "HSE06 single point (26 atoms, 32 k-points, spin-polarised): 54 s on 16 vCPUs (AMD EPYC).", "HSE06 single point, 2 runs (spin-polarised, cell with vacuum): 11 min (78 atoms, 6 k-points) and 26 min (104 atoms, 3 k-points) on 16 vCPUs (Intel Xeon).", "Together these used 93 vCPU-hours.", "These runs were for 4 cuts of its faces together."]}}